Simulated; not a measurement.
{"reaction": "LaCp2F → LaCp2 + F", "what": "Loss of F from bis(cyclopentadienyl)fluorolanthanum as a radical, in the gas", "ligands": {"Cp": "cyclopentadienyl"}, "about": "Each species is calculated as one uncharged molecule in vacuum, in its lowest form found, whatever its form in a real solid, liquid or vapour. Molecules are chosen to fill series, and some have never been made.", "series": ["Loss of F from MCp2F as a radical, in the gas", "Loss of X from LaCp2X as a radical, in the gas", "Loss of F from LaFZ2 as a radical, in the gas"], "method": {"program": "The DFT code, in Gaussian basis sets, with all electrons and scalar relativity (X2C).", "structures": "Shapes, conformers and spins were searched with the learned potential OrbMol-v2. The lowest few of each spin were then relaxed in PBE0-D3(BJ), which also gave the harmonic vibrations. That used x2c-TZVPPall on C and H, and the energies' basis on other atoms.", "energies": "Single points on those structures, each with a search for lower electronic states, in x2c-TZVPPall (quadruple zeta from K on) with added diffuse functions, and with no counterpoise correction. Open shells are unrestricted, and so is a singlet where that lowers it. Each species has the spin that is lowest in ωB97M-V, which is the main method. ωB97M(2) is a double hybrid. Its second-order term can fail badly for a partly filled d shell, above all in the first row.", "CCSD(T)": "On restricted Hartree–Fock orbitals, in x2c-TZVPPall, plus MP2's change on going to x2c-QZVPPall with added diffuse functions. Hf to Hg instead have cc-pwCVTZ-PP and cc-pwCVQZ-PP, with core potentials. The valence is correlated, with any shells just under it, and the rest is frozen. It isn't extrapolated to a complete basis.", "thermal_terms": "An ideal gas at 1 bar, of rigid rotors with PBE0-D3(BJ)'s unscaled harmonic vibrations. The entropy of modes under about 100 cm⁻¹ is damped by Grimme's formula. Only one conformer counts, so entropies and free energies of floppy molecules are rough. All the methods share these terms, and the spin–orbit shift.", "charges_and_bond_orders": "Intrinsic charges and spin populations come from the DFT code's own form of intrinsic atomic orbitals, and bond orders are Wiberg–Mayer indices in similar orbitals.", "spin_orbit_coupling": "Its shift is that of self-consistent two-component PBE0, in a triple-zeta basis with spin–orbit core potentials on heavy atoms. A light degenerate radical has its first-order lowering instead, and a free F, Cl or Br atom has its hydride's shift plus that lowering (an atom's from the DFT code's built-in PBE atom)."}, "check_against_measurements": "This reaction counts as unchecked, as the check had too few cases like it. On 30 measured transition metals' bond enthalpies (nearly all to F, Cl or methyl, and none of them to Zr or Hf), ωB97M-V is off by a mean of 18 kJ/mol (4.8%), and passes the marks that were set beforehand.", "check_of_the_search": "Of 139 random reactions that were searched again, with 2.5 times the effort and other random starts, 0 of 263 species and 2 of 32 saddles came out over 4 kJ/mol lower. The largest fall in a barrier was 41 kJ/mol (13%). The reaction enthalpies moved by a mean of 0.1 kJ/mol (0.04%). That leaves out 1 whose repeat hadn't ended.", "doubts": ["Some of these results are doubtful; see the notes after them."], "products_less_reactants": {"enthalpy_at_298_K_kJ_per_mol": {"ωB97M-V": 660.6, "PBE0-D3(BJ)": 632.7, "r²SCAN-D4": 644.6, "ωB97M(2)": 644.5, "CCSD(T)": 649.2}, "its_parts_kJ_per_mol": {"ωB97M-V electronic energy": 665.2, "spin–orbit shift": -1.9, "PBE0-D3(BJ) zero-point energy": -4.2, "heating to 298 K": 1.4}, "ωB97M-V_Gibbs_energy_at_1_bar_kJ_per_mol": {"298 K": 623, "500 K": 595, "700 K": 567}, "D3(BJ)_dispersion's_part_of_PBE0's_value_kJ_per_mol": 2.5}, "the_broken_bond_in_PBE0-D3(BJ)": {"ligand": "F", "distances_Å": {"La–F": 2.117}, "bond_order": 0.86, "relaxed_force_constant_N_per_m": 232, "ligand's_intrinsic_charge_e": -0.51, "ligand's_Bader_charge_e": -0.77, "electronic_energy_to_part_the_unrelaxed_fragments_kJ_per_mol": 642, "their_relaxation_afterwards_kJ_per_mol": {"the rest": -5, "the ligand": 0}}, "ceilings_on_the_rate": {"method": "A rough ceiling, as no path was searched: the equilibrium constant, times the rate at which the two products would rejoin if every collision of hard spheres 5 Å across did so, and at most kT/h. A barrier to rejoining, a change of spin or the need to line up makes the real rate lower, perhaps by powers of ten. It's the forward rate alone, in the high-pressure limit, so a small molecule at a reactor's pressure can be far slower, and a surface far faster. The rates aren't checked against measurements, and an error of 10 kJ/mol changes one 8-fold at 300 °C. The methods share their entropies, whose error can be tenfold too, and isn't in the spread.", "200 °C": {"log10_of_the_rate_per_s": {"ωB97M-V": -56.2, "PBE0-D3(BJ)": -53.1, "r²SCAN-D4": -54.4, "ωB97M(2)": -54.4, "CCSD(T)": -54.9}, "spread_across_methods_in_powers_of_ten": 3.1, "in_ωB97M-V": {"set_by": "the products' parting", "ΔH_kJ_per_mol": 661, "log10_of_the_prefactor_of_exp(−ΔH/RT)_per_s": 16.8}}, "300 °C": {"log10_of_the_rate_per_s": {"ωB97M-V": -43.4, "PBE0-D3(BJ)": -40.9, "r²SCAN-D4": -42.0, "ωB97M(2)": -41.9, "CCSD(T)": -42.4}, "spread_across_methods_in_powers_of_ten": 2.5, "in_ωB97M-V": {"set_by": "the products' parting", "ΔH_kJ_per_mol": 661, "log10_of_the_prefactor_of_exp(−ΔH/RT)_per_s": 16.8}}, "400 °C": {"log10_of_the_rate_per_s": {"ωB97M-V": -34.4, "PBE0-D3(BJ)": -32.3, "r²SCAN-D4": -33.2, "ωB97M(2)": -33.2, "CCSD(T)": -33.6}, "spread_across_methods_in_powers_of_ten": 2.2, "in_ωB97M-V": {"set_by": "the products' parting", "ΔH_kJ_per_mol": 660, "log10_of_the_prefactor_of_exp(−ΔH/RT)_per_s": 16.8}}}, "species": [{"species": "LaCp2F", "name": "bis(cyclopentadienyl)fluorolanthanum", "formula": "C10H10FLa", "spin": "singlet", "starts_relaxed": {"by the learned potential": 32, "by DFT, until clearly higher": 1}, "in_PBE0-D3(BJ)": {"bonds_to_the_centre": [{"ligand": "Cp", "count": 2, "binds": "by 5 of its 5 possible donor atoms", "distances_Å": {"La–C": [2.808, 2.808, 2.813, 2.814, 2.82]}, "sum_of_those_bonds'_orders": 1.04, "ligand's_intrinsic_charge_e": -0.4}, {"ligand": "F", "count": 1, "distances_Å": {"La–F": 2.117}, "bond_order": 0.86, "relaxed_force_constant_N_per_m": 232, "ligand's_intrinsic_charge_e": -0.51}], "angles_degrees": {"Cp–La–Cp": [126], "Cp–La–F": [117]}, "centre's_charge_e": {"intrinsic": 1.31, "Bader": 2.02}, "dipole_moment_D": 1.33, "highest_filled_level_eV": -6.6, "orbital_gap_eV": 5.15, "zero_point_energy_kJ_per_mol": 440.9, "entropy_at_298_K_J_per_mol_K": 473, "strongest_harmonic_infrared_bands_[cm⁻¹,km/mol]": [[266, 66], [489, 162], [786, 338], [792, 78], [1038, 75]], "atoms_Å": "La 0.000 0.000 0.000; C -0.442 -1.045 2.574; C -0.192 -2.171 1.769; C 1.169 -2.149 1.391; C 1.759 -1.006 1.961; C 0.761 -0.318 2.684; H -1.389 -0.781 3.022; H -0.911 -2.937 1.512; H 1.676 -2.893 0.792; H 2.795 -0.713 1.870; H 0.905 0.587 3.259; C 1.132 1.673 -1.951; C 2.238 1.189 -1.214; C 2.388 -0.180 -1.501; C 1.363 -0.549 -2.394; C 0.594 0.601 -2.680; H 0.772 2.692 -1.963; H 2.884 1.778 -0.577; H 3.151 -0.833 -1.104; H 1.221 -1.531 -2.824; H -0.257 0.650 -3.345; F -1.985 0.727 -0.118"}}, {"species": "LaCp2", "name": "bis(cyclopentadienyl)lanthanum", "formula": "C10H10La", "spin": "doublet", "⟨S²⟩_in_ωB97M-V": 0.751, "starts_relaxed": {"by the learned potential": 32, "by DFT, until clearly higher": 2}, "in_PBE0-D3(BJ)": {"bonds_to_the_centre": [{"ligand": "Cp", "count": 1, "binds": "by 5 of its 5 possible donor atoms", "distances_Å": {"La–C": [2.745, 2.759, 2.76, 2.773, 2.783]}, "sum_of_those_bonds'_orders": 1.26, "ligand's_intrinsic_charge_e": -0.35}, {"ligand": "Cp", "count": 1, "binds": "by 5 of its 5 possible donor atoms", "distances_Å": {"La–C": [2.728, 2.752, 2.758, 2.793, 2.802]}, "sum_of_those_bonds'_orders": 1.25, "ligand's_intrinsic_charge_e": -0.35}], "angles_degrees": {"Cp–La–Cp": [129]}, "centre's_charge_e": {"intrinsic": 0.71, "Bader": 1.33}, "centre's_intrinsic_spin_population": 0.95, "dipole_moment_D": 2.79, "highest_filled_level_eV": -3.16, "orbital_gap_eV": 1.9, "zero_point_energy_kJ_per_mol": 436.6, "entropy_at_298_K_J_per_mol_K": 441, "strongest_harmonic_infrared_bands_[cm⁻¹,km/mol]": [[261, 32], [764, 126], [778, 149], [796, 33], [1033, 91]], "atoms_Å": "La 0.000 0.000 0.000; C 1.328 -2.401 0.289; C 1.629 -1.962 -1.016; C 0.455 -2.049 -1.793; C -0.576 -2.543 -0.972; C -0.040 -2.754 0.316; H 2.026 -2.481 1.109; H 2.596 -1.629 -1.365; H 0.362 -1.790 -2.837; H -1.592 -2.738 -1.283; H -0.574 -3.156 1.167; C 0.038 2.046 -1.839; C -0.129 2.722 -0.611; C 1.061 2.590 0.130; C 1.968 1.827 -0.629; C 1.338 1.495 -1.848; H -0.683 1.994 -2.641; H -1.011 3.268 -0.305; H 1.253 3.006 1.110; H 2.974 1.563 -0.339; H 1.782 0.935 -2.658"}}, {"species": "F", "name": "fluorine atom", "formula": "F", "smiles": "[F]", "spin": "doublet", "⟨S²⟩_in_ωB97M-V": 0.752}], "notes_on_the_results": {"doubts": ["CCSD(T) is unsure for LaCp2, whose T1 diagnostic is 0.070."]}, "run_times": ["search over shapes, conformers and spins, with the learned potential OrbMol-v2, 2 runs (21 to 22 atoms): 97 to 108 s each on 4 vCPUs (AMD EPYC).", "PBE0-D3(BJ) relaxations and vibrations, in the DFT code, 2 runs (21 to 22 atoms): 184 to 525 s each on 16 vCPUs (AMD EPYC).", "single points in four functionals, with PBE0's charges and bond orders, in the DFT code, 2 runs (21 to 22 atoms): 106 to 377 s each on 16 vCPUs (AMD EPYC).", "PBE0-D3(BJ) relaxations and vibrations, in the DFT code (1 atoms): 4 s on 4 vCPUs (AMD EPYC).", "single points in four functionals, with PBE0's charges and bond orders, in the DFT code (1 atoms): 3 s on 4 vCPUs (AMD EPYC).", "PBE0 single points without and with spin–orbit coupling, in the DFT code, 2 runs (21 to 22 atoms): 15 to 123 s each on 8 vCPUs (AMD EPYC).", "CCSD(T) in a triple-zeta basis, and MP2 in a quadruple-zeta one, in the DFT code (22 atoms): 38 s on one H200.", "CCSD(T) in a triple-zeta basis, and MP2 in a quadruple-zeta one, in the DFT code (21 atoms): 235 s on one H100.", "PBE0 single points without and with spin–orbit coupling, in the DFT code (2 atoms): 3 s on 4 vCPUs (AMD EPYC).", "CCSD(T) in a triple-zeta basis, and MP2 in a quadruple-zeta one, in the DFT code (1 atoms): 4 s on 4 vCPUs (AMD EPYC).", "PBE0-D3(BJ) single points of the two unrelaxed fragments, in the DFT code (21 atoms): 63 s on 8 vCPUs (AMD EPYC)."]}